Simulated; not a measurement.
{"formula": "Fe2InO4", "space_group": "C2/m", "property": "magnetic ground state among collinear orders", "method": {"name": "r²SCAN+U (U = 2.5 eV on Fe)", "program": "dft", "known_error": "On oxides and halides with a U in our tests, it told rightly whether a magnet has a net moment or is an antiferromagnet in 158 of 184, missed measured ordered moments by 0.3 μB on average, and gave an order to 10 of 11 that really have none."}, "notes": ["The moments are spins alone, and a site's is that within a sphere whose radius is about 0.4 of its atom's shortest bond.", "A label such as O1 counts that element's sites, in the structure's order.", "With a U, an order of the d orbitals can distort a crystal far more than it really does."], "caution": "Some of these results are doubtful; see the notes after them.", "structure": {"cell": {"a": 5.825, "b": 3.383, "c": 8.745, "beta": 101.99}, "sites": [["Fe", "4i", 0.2153, 0, 0.6455], ["In", "2a", 0, 0, 0], ["O", "4i", 0.1306, 0, 0.3872], ["O", "4i", 0.2961, 0, 0.8783]], "relaxed_in": "r²SCAN+U (U = 2.5 eV on Fe)", "starting_structure": "a calculated one from the Materials Project"}, "values": {"magnetic_order": "antiferromagnetic", "kind_of_order_is_decided_in_this_method": true, "net_moment_μB_per_formula_unit": 0.0, "site_moments_μB": {"Fe": [3.63, -3.63], "O1": [0.16, -0.16], "O2": [0.07, -0.07]}, "list_of_orders": [{"order": "spins opposed in none of the Fe–Fe pairs at 3.12 Å, all at 3.14 Å and 1/3 at 6.36 Å", "energy_meV_per_magnetic_atom": -22}, {"order": "spins opposed in none of the Fe–Fe pairs at 3.12 Å, all at 3.14 Å and 2/3 at 6.36 Å", "energy_meV_per_magnetic_atom": -21}, {"order": "the ground state's order (spins opposed in half of the Fe–Fe pairs at 3.12 Å, none at 3.14 Å and 2/3 at 6.36 Å)", "energy_meV_per_magnetic_atom": -15.4}, {"order": "spins opposed in all of the Fe–Fe pairs at 3.12 Å, none at 3.14 Å and 2/3 at 6.36 Å", "energy_meV_per_magnetic_atom": -15.2}, {"order": "parallel spins", "energy_meV_per_magnetic_atom": 0}]}, "ground_state": {"method": "r²SCAN+U", "program": "dft", "energy_above_hull_meV_per_atom": 49}, "notes_on_the_results": {"notes": ["By their coarse meshes of k-points, the list's energies can be several meV off.", "The crystal's relaxation began in space group R-3m with 7 atoms in the primitive cell, and didn't keep that symmetry.", "The lowest calculated mixture of competing phases rests on the fitted energy of Fe, with which that metal's compounds are usually off by 0.1 eV for each of its atoms, and seldom by over 0.3. Alloys and other metal-rich compounds of Fe are left out in r²SCAN+U, and one of them might lower the mixture.", "Spins are parallel out to 3.15 Å, and opposed in all of the Fe–Fe pairs at 3.18 Å and in all at 3.37 Å.", "This is the lowest state found from 15 collinear starts. The list's distances and energies, per Fe, are from rougher runs with fewer k-points, on the structure relaxed from parallel spins. With the two compared states relaxed and with the full k-points, this state lies 23 meV per Fe below parallel spins. The order that is lowest in the list ends 0.7 meV per Fe above this one. The list leaves out further states, from −14.8 up.", "The electrons with a U may settle in several states, and this is the lowest that a search found in this cell. The orbitals with a U have less symmetry than the starting structure, and the atoms were free to follow. A run that starts from free atoms' orbitals, with high parallel spins, ends instead in another metallic state. Before DFT's relaxation, which may have begun from a structure that a learned potential had relaxed, that lies 27 meV per atom above the lowest state that a search of the orbitals finds.", "The crystal comes out as a metal with its U, which suits insulators: a U favours moments, and an order of charges or orbitals that would open a gap can be missed."]}}